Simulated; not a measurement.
{"formula": "Zn3BeTe4", "space_group": "I-42m", "property": "point defect", "of": {"defect": "Fe on Zn's site", "site": ["Zn", "2a", 0, 0, 0]}, "method": {"name": "r²SCAN+rVV10 supercell at one k-point, searched from several starting structures in PBEsol, corrected for its size, and set against HSE06's band edges", "program": "VASP 6.6.1, with our DFT code for the band edges and the permittivity, and pydefect 0.10.1 for the correction", "known_error": "Twenty-nine levels of Ti to Cu, nearly all in tetrahedral semiconductors, were 0.2 eV from measured ones on average, but both in gaps of over 3.5 eV were 0.8 too high; formation energies were 0.5 eV off for Schottky and Frenkel pairs, nearly all in halides, and a like calculation of neutral oxygen vacancies was 0.8 eV off."}, "notes": ["Charges from +2 to −4 were calculated, in a supercell of 48 atoms whose images lie 11.2 Å apart. There, at one mean-value k-point, away from Γ, VASP relaxed 36 defect structures with PBEsol, and then, with r²SCAN+rVV10, the best at each charge that the defect held. A relaxation stops, often at its first step in the second functional, once it is predicted to gain under 4 meV more in the first or 8 meV in the second, and that gain is counted. One that runs out of steps may have up to 50 meV left. The size correction (after Kumagai and Oba) uses a static permittivity of 9.8 to 9.9 by axis. Of two sites it is on the one that is lowest at a charge of 0, by 0.06 eV in PBEsol. Its other charges were started only there, and on another site its levels may differ.", "Where Fe has a partly filled d or f shell, its levels are less sure, since r²SCAN misplaces such a shell.", "The remaining notes are on the crystal's structure and ground state.", "The gap in r²SCAN+rVV10 is typically 20 to 30% too narrow, by our tests.", "With spin–orbit coupling a gap in r²SCAN+rVV10 is usually too narrow, so it needn't be nearer the real one than the gap without."], "caution": "Some of these results are doubtful; see the notes after them.", "values": {"host_band_gap_eV": 2.78, "stable_charges": [1, 0, -1], "transition_levels": [{"charges": "+1/0", "above_valence_band_eV": 0.26, "below_conduction_band_eV": 2.52}, {"charges": "0/-1", "above_valence_band_eV": 1.56, "below_conduction_band_eV": 1.23}], "formation_energy_with_fermi_level_at_valence_band_top_eV": {"+1": 0.15, "0": 0.41, "-1": 1.96, "-2": 5.3}, "formation_energy_with_fermi_level_in_mid_gap_eV": 0.41, "growth_for_these_energies": {"favours_the_defect": "most", "chemical_potentials_from_elements_at_0_K_eV": {"Fe": 0.0, "Zn": -0.86}, "in_equilibrium_with": ["the phases into which the crystal would decompose, in its place", "solid ZnTe from the Materials Project", "solid FeTe from the Materials Project"]}, "unpaired_electrons": {"+1": 5, "0": 4, "-1": 3}, "capture_of_a_carrier": {"charge_before": -1, "captures": "hole", "zero_phonon_line_eV": 1.56, "relaxation_energy_eV": 0.1, "mean_phonon_energy_meV": null, "huang_rhys_factor": null, "classical_barrier_to_nonradiative_capture_eV": null, "emission_peak_if_radiative_eV": 1.45, "emission_width_at_300_K_eV": 0.17}}, "structure": {"cell": {"a": 5.972, "c": 11.918}, "sites": [["Zn", "2a", 0, 0, 0], ["Zn", "4d", 0, 0.5, 0.25], ["Be", "2b", 0, 0, 0.5], ["Te", "8i", 0.2368, 0.2368, 0.3802]], "relaxed_in": "r²SCAN+rVV10", "starting_structure": "a calculated one from the Alexandria database"}, "ground_state": {"method": "r²SCAN+rVV10", "program": "our DFT code", "energy_above_hull_meV_per_atom": 6, "magnetic_order": "none"}, "notes_on_the_results": {"notes": ["Aligned by the mean electrostatic potential, HSE06's valence-band top lies 0.26 eV below r²SCAN+rVV10's, and its conduction-band bottom 0.23 eV above r²SCAN+rVV10's, whose gap is 2.29 eV with the supercell's settings. These values leave out spin–orbit coupling, which narrows the ground state's gap by 0.27 eV. Unless it is said below, a deep level stays put while those edges move, so its depth changes by that edge's shift.", "At a charge of 0, with four unpaired electrons and 93% of the atoms' spin on one Fe, it has 4 Te at 2.65 Å, where Zn had 4 Te at 2.64 Å. At a charge of −1, with three unpaired electrons and 99% of the atoms' spin on one Fe, it has 4 Te at 2.62 Å, where Zn had 4 Te at 2.64 Å. At a charge of +1, with five unpaired electrons and 83% of the atoms' spin on one Fe, it has 4 Te at 2.63 Å, where Zn had 4 Te at 2.64 Å.", "These energies put the crystal 6 meV per atom above its competing phases of other formulas, which is within the functional's error, so it is taken as level with them, which narrows the chemical potentials' range or fixes them.", "At a charge of −1 the defect can capture a hole from the valence-band top, which frees 1.56 eV. The atoms then move, by 1.4 amu^½ Å in mass-weighted distance, and give 0.10 eV to phonons, so the emission peaks at 1.45 eV. Of that relaxation, 0.06 eV is the correction for the cell's size, mostly for the ions' polarisation beyond it. The motion and its forces are only those within the cell. They relax too little within the cell for the phonons' energy to be told from noise, but by a classical estimate the band is 0.17 eV wide at half its height at 300 K. As it came, that energy is 29 meV, for a Huang–Rhys factor of 3.5, which is only for information. The two states' parabolas cross 5.1 eV up, which is the classical barrier to capture without light. Any error in HSE06's gap passes into these energies. This isn't the light of a transition within Fe's own d or f shells, which wasn't calculated. With so little relaxation the barrier can't be told from noise either. In our tests in GaN, this method's emission peaks were 0.15 to 0.9 eV too low.", "With the Fermi level at the valence-band top, the formation energy is 1.74 eV at a charge of +2 and 13.53 eV at −4. By these runs those charges are never stable, and in a larger cell the defect may not keep them.", "With the Fermi level less than 0.82 eV below the conduction-band bottom its energy is below zero, so it would form until it had pushed the Fermi level back.", "The level (+1/0) lies inside r²SCAN's own valence band, and would leave the gap if it moved with that edge to HSE06's. An electron that might trap itself beside it wasn't sought. Only the nearest neighbours are listed, so longer bonds may be left out. HSE06 often makes so wide a gap too narrow, by a few tenths of an eV or, in the widest, by over 2 eV, so levels may lie further from one edge or both than is given, and one just inside the true gap may be missed. The edges' error also passes into the formation energies of charged states, and of those with a shallow or localised carrier."]}, "run_times": {"this_property": ["Our DFT code, r²SCAN single point, 2 runs (8 atoms): 8 s (200 k-points) and 13 s (75 k-points) on 4 vCPUs.", "Our DFT code, r²SCAN single point with band energies, 2 runs (8 atoms, 75 k-points): 8 s (bands at 25 k-points) and 21 s (bands at 49 k-points) on 4 vCPUs.", "Our DFT code, HSE06 single point with band energies (8 atoms, 75 k-points, bands at 4 k-points): 79 s on 16 vCPUs (AMD EPYC).", "Our DFT code, r²SCAN single point with band energies (8 atoms, 5×5×5 k-mesh, bands at 4 k-points): 10 s on 4 vCPUs (AMD EPYC).", "Our DFT code, r²SCAN DFPT Γ-point phonons, permittivity and Born charges with their ground state (8 atoms, 75 k-points, 7×7×7 k-mesh for the density and further k-points of its own for the field's response): 51 s on 16 vCPUs (AMD EPYC).", "pydefect, finite-size charge corrections, 40 runs: 2 to 3 s each on 4 vCPUs, summing to 87 s.", "Its runs, timed or not, include those on the perfect crystal, and any on an element, but not those behind its hull of competing phases."]}}